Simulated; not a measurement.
{"formula": "PtIn3Ga", "space_group": "C2/m", "property": "plasma frequency and Fermi velocity", "method": {"name": "r²SCAN", "program": "The DFT code and BoltzTraP2 26.3.1", "known_error": "In our tests on 28 metals, its plasma frequencies missed the measured ones by 13% in the median and were mostly too high, most of all in the magnets Fe and FeSn, at 1.7 and 2.6 times the measured."}, "notes": ["BoltzTraP2 interpolated the bands from 1902 irreducible k-points. The sums over the Fermi surface are at 300 K, without spin–orbit coupling. The plasma frequency is Drude's, unscreened. All electrons are taken to have one mean free path λ, which isn't calculated. Correlations that make electrons heavier are left out."], "structure": {"cell": {"a": 9.49, "b": 8.846, "c": 6.504, "beta": 124.01}, "sites": [["Pt", "4i", 0.2394, 0, 0.3407], ["In", "4i", 0.4627, 0, 0.1961], ["In", "8j", 0.2026, 0.195, 0.6716], ["Ga", "4i", 0.0759, 0, 0.8673]], "relaxed_in": "r²SCAN", "starting_structure": "a calculated one from the Alexandria database"}, "values": {"plasma_frequency_eV": 5.36, "rms_fermi_velocity_1e5_m_per_s": 8.38, "resistivity_times_mean_free_path_1e-16_ohm_m2": 15.2, "lowest_plasma_frequency_eV": 4.85, "highest_plasma_frequency_eV": 5.93, "resistivity_times_mean_free_path_along_best_axis_1e-16_ohm_m2": 12.7, "resistivity_times_mean_free_path_along_worst_axis_1e-16_ohm_m2": 17.2}, "ground_state": {"method": "r²SCAN", "program": "dft", "energy_above_hull_meV_per_atom": 105, "magnetic_order": "none"}, "notes_on_the_results": {"notes": ["The plasma frequency is 5.93 eV at 14° from the normal to the bc plane, 5.24 at 14° from c and 4.85 along b, with a root mean square of 5.36. On their own k-mesh, these sums have 0.35 states per eV and atom at the Fermi level.", "The resistivity times λ is 12.7 × 10⁻¹⁶ Ω m² at 14° from a, 16.3 at 14° from the normal to the ab plane and 17.2 along b, with a harmonic mean of 15.2."]}, "run_times": {"this_property": ["r²SCAN single point with band energies, 8 runs (10 atoms, 6×6×6 k-mesh): from 10 s (bands at 100 k-points) to 31 s (bands at 951 k-points) on 16 vCPUs, summing to 2.9 min.", "BoltzTraP2, band interpolation and Boltzmann transport, 4 runs (10 atoms): from 8 s (6 bands, 100 irreducible k-points) to 22 s (7 bands, 1,902 irreducible k-points) on 4 vCPUs (AMD EPYC), summing to 50 s.", "Together these used 49 vCPU-minutes."]}}